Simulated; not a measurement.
{"formula": "MgNi2O4", "space_group": "C2/m", "property": "effective masses", "method": {"name": "r²SCAN+U without spin–orbit coupling or phonons, as the bare bands' conductivity masses, averaged over each edge's carriers at 300 K", "program": "The DFT code and BoltzTraP2 26.3.1", "known_error": "We have no test on magnets, whose masses depend strongly on the functional and the U."}, "notes": ["A carrier's mass is the harmonic mean over directions.", "The distance to the next band is the least at one k-point, among the states within 0.1 eV of the edge.", "A density-of-states mass is that of one band with both spins which would hold as many carriers.", "The moments are held in their order, which a real crystal may have lost at 300 K. Another order, even of nearly the same energy, can halve or double a heavy mass.", "These masses can depend strongly on the U, and with the same U two codes differed by a quarter in one of our tests. Real carriers in such a crystal may hop as small polarons, which are left out.", "Coordinates of k are in the reciprocal axes of the conventional cell.", "The remaining notes are on the crystal's structure and ground state.", "In our tests on oxides of divalent Mn or Ni, the gap in r²SCAN with a U was mostly too narrow, by up to 1.8 eV.", "r²SCAN+U can choose the wrong magnetic order, or give one to a crystal that really has none.", "With a U, an order of the d orbitals can distort a crystal far more than it really does."], "caution": "Some of these results are doubtful; see the notes after them.", "values": {"electron_mass_mₑ": 1.2, "electron_masses_by_direction_mₑ": {"at 14° from the normal to the ab plane": 1.1, "at 14° from a": 1.1, "along b": 1.3}, "electron_density_of_states_mass_mₑ": 1.2, "effective_density_of_conduction_states_at_300_K_per_cm3": 3.3e+19, "conduction_bottom_at": "zone-boundary point k = (0.5, 0.5, −0.5)", "distance_to_the_next_conduction_band_of_its_spin_eV": 0.32, "distance_to_the_conduction_bottom_of_the_other_spin_eV": 0.31, "hole_mass_mₑ": 2.1, "hole_masses_by_direction_mₑ": {"along b": 1.8, "at 3° from the normal to the bc plane": 1.8, "at 3° from c": 3.2}, "hole_density_of_states_mass_mₑ": 1.4, "effective_density_of_valence_states_at_300_K_per_cm3": 4e+19, "valence_top_at": "Γ", "distance_to_the_next_valence_band_of_its_spin_eV": 0.03, "distance_to_the_valence_top_of_the_other_spin_eV": 1.16}, "structure": {"cell": {"a": 10.042, "b": 5.806, "c": 5.89, "beta": 125.84}, "sites": [["Mg", "4i", 0.375, 0, 0.6021], ["Ni", "2a", 0, 0, 0], ["Ni", "2c", 0, 0, 0.5], ["Ni", "4e", 0.25, 0.25, 0], ["O", "4i", 0.2308, 0, 0.725], ["O", "4i", 0.2456, 0, 0.1954], ["O", "8j", 0.016, 0.2236, 0.7468]], "relaxed_in": "r²SCAN+U (U = 2.4 eV on Ni)", "starting_structure": "a calculated one from the Materials Project"}, "ground_state": {"method": "r²SCAN+U", "program": "dft", "energy_above_hull_meV_per_atom": 40, "magnetic_order": "ferromagnetic"}, "notes_on_the_results": {"notes": ["The gap of these bands, 0.17 eV, is well under HSE06's, 1.42, but HSE06 can overstate the gaps of such compounds, so either may be the nearer.", "The real crystal may be a metal, without these band edges.", "The remaining notes are on the crystal's structure and ground state.", "The crystal's relaxation began in space group Fd-3m with 14 atoms in the primitive cell, and didn't keep that symmetry.", "Another structure of this formula, one from our own calculations in space group Imma, lies 36 meV per atom below the crystal."]}, "run_times": {"this_property": ["r²SCAN+U single point with band energies, 5 runs (14 atoms, 300 k-points, spin-polarised): from 23 s (bands at 100 k-points) to 3.4 min (bands at 320 k-points) on 16 vCPUs (Intel Xeon), summing to 6.8 min.", "BoltzTraP2, band interpolation and Boltzmann transport (14 atoms, 7 bands, 618 irreducible k-points): 12 s on 4 vCPUs (AMD EPYC).", "Together these used 1.8 vCPU-hours."]}}